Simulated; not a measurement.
{"formula": "PtAgAuZn", "space_group": "P4mm", "property": "optical response and colour of a metal", "method": {"name": "r²SCAN", "program": "dft", "known_error": "In our tests on 21 metals, its reflectance near 633 nm missed the measured one by 4 percentage points in the median, but by 19 to 28 in copper, TiN and AuAl₂, and in an earlier test by 38 in VN."}, "notes": ["The spectrum is that of independent particles, without local fields or spin–orbit coupling. The free electrons' damping isn't calculated, but taken as 0.1 eV. The transitions between bands are smeared by 0.1 eV, and their lifetimes, which would smooth peaks and dips, are left out.", "A reflectance is a flat surface's at normal incidence, and the colour is that of its mirror reflection in daylight. They and ε are means over polarisations. The film is free-standing and has that mean ε, and the sunlight is AM1.5G. The sphere is far smaller than the wavelength, and a value for a range is a mean over photon energy.", "r²SCAN puts the filled d bands of Ag and Au too high, so any transitions from them begin too low, in a true metal by some tenths of an eV.", "The lowest plasmon is taken as the first energy at which ε₁ rises through zero with an ε₂ under 2, or under 5 if that zero is sharp."], "structure": {"cell": {"a": 2.885, "c": 7.598}, "sites": [["Pt", "1a", 0, 0, 0], ["Ag", "1b", 0.5, 0.5, 0.2671], ["Au", "1a", 0, 0, 0.545], ["Zn", "1b", 0.5, 0.5, 0.789]], "relaxed_in": "r²SCAN", "starting_structure": "a calculated one from the Alexandria database"}, "values": {"unscreened_plasma_energy_of_free_electrons_eV": 7.36, "polarisation_of_plasmon_and_onset": "none, as they are those of the mean ε", "lowest_plasmon_eV": null, "interband_onset_eV": null, "reflectance_percent": {"450 nm": 55, "550 nm": 65, "633 nm": 71, "650 nm": 73}, "permittivity_at_633_nm": {"ε1": -12, "ε2": 12}, "interband_ε2": {"0.5 eV": 39, "0.75 eV": 31, "1 eV": 27, "1.25 eV": 26, "1.5 eV": 20, "2 eV": 11, "3 eV": 7.7, "5 eV": 5.4}, "plasmonic_quality_−ε1/ε2_at_633_nm": 1.1, "colour_CIELAB": {"L*": 85, "a*": 1, "b*": 9, "C*": 9}, "sunlight_absorbed_by_an_opaque_piece_percent": 27, "daylight_through_a_10_nm_film_percent": 33, "width_of_hyperbolic_range_eV": 0.0, "absorption_of_a_small_sphere_in_water_um2_per_um3": {"400 to 700 nm": 24, "700 to 1350 nm": 3.3}, "mean_interband_ε2_from_800_to_2500_nm": 28}, "ground_state": {"method": "r²SCAN", "program": "dft", "energy_above_hull_meV_per_atom": 81, "magnetic_order": "none"}, "notes_on_the_results": {"notes": ["The free electrons' plasma energy is 7.36 eV (7.3 across c and 7.4 along c). The mean ε₁ first rises through zero at 6.89 eV, but with an ε₂ of 3.8 that is too damped to count as a plasmon. With such a loss a zero counts only if its width is under a fifth of its energy, and this one's width is more than that energy. The mean ε has no plasmon up to 24 eV.", "Up to 8 eV, the mean ε₂ of the transitions between bands has a local peak of 40 at 0.4 eV. It is already over 1 at 0.3 eV, the lowest energy that is looked at, so no onset is given.", "At 633 nm, by axis, ε is −11 + 13i across c and −15 + 9.3i along c. Depending on the polarisation, it reflects 68% across c and 78% along c, a contrast of 10 points.", "The absorption of a small sphere of it in water has no strong, clear peak between 0.5 and 5 eV, but rises to 73 μm² per μm³ by 5 eV. The sphere's plasmon needs ε₁ near −3.5 and a small ε₂.", "From 6.36 eV to 6.64 eV, ε₁ is negative for one polarisation and positive for another, and that is the widest of several such stretches. But to count as hyperbolic it has to be larger in size than ε₂ in both, and no such range is 0.05 eV wide. Within that stretch it comes nearest at 6.52 eV, where ε is −0.26 + 4.3i across c and 0.14 + 4.1i along c."]}, "run_times": {"this_property": ["r²SCAN single point with independent-particle optics (4 atoms, 968 k-points, 484-point k-mesh for the optics, 61 bands, k·p interpolation between the k-points): 68 s on 4 vCPUs (Intel Xeon)."]}}